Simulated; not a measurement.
{"formula": "Sc2MgIn5", "space_group": "Pbam", "property": "relaxed structure and formation energy", "method": {"name": "r²SCAN", "program": "dft", "known_error": "On alloys and other crystals with few anions or none in our tests, it missed measured formation enthalpies by 0.05 eV per atom and volumes by 1.5% on average. Its competing phases and elements may have used any of our builds. Put on one zero, their energies agreed within 0.13 meV per atom in nine of ten, but about one magnetic run in fifty ended in another state."}, "notes": ["A learned potential took the relaxation's first steps, and DFT finished it. No distortion of lower symmetry was looked for, except any that an order of spins or orbitals brings, so the crystal may be unstable against one.", "The hull is built from a list of measured and predicted phases of these elements, in the same method. Most of those were relaxed by a learned potential and then loosely by DFT, which in a few left the potential's cell as it was.", "In our tests the cohesive energies of 22 transition metals missed by 0.4 eV per atom on average, and a compound carries its elements' errors in proportion.", "The states at the Fermi level are averaged over about 0.1 eV.", "A label such as In1 counts that element's sites, in the structure's order.", "The formation energy is relative to hcp Sc (ferromagnetic in r²SCAN, unlike the real metal; the moments lower that metal by about 40 meV per Sc atom), hcp Mg and tetragonal In.", "Our list of phases has no other structure of this formula, so none was compared."], "values": {"formation_energy_eV_per_atom": -0.429, "energy_above_hull_meV_per_atom": 0, "cohesive_energy_eV_per_atom": 3.15, "band_gap_eV": 0.0, "states_at_fermi_level_per_eV_per_atom": 0.37, "unenhanced_sommerfeld_coefficient_mJ_per_K2_per_mol_of_atoms": 0.87, "density_g_per_cm3": 6.45, "volume_Å3_per_atom": 22.14, "magnetic_order": "none", "dimensions_of_bonding": 3, "is_polar": false, "nearest_neighbours_Å": {"Mg–In": 3.07, "Sc–In": 3.1}, "neighbours": {"Sc": "10 In at 3.10 to 3.16 Å and 2 Mg at 3.23 Å [cuboctahedron]", "Mg": "8 In (4 at 3.07, 2 at 3.09 and 2 at 3.14 Å) and 4 Sc at 3.23 Å [cuboctahedron]", "In1": "4 Sc at 3.14 Å, 2 Mg at 3.14 Å and 6 In (4 at 3.17 and 2 at 3.21 Å) [cuboctahedron]", "In2": "2 Mg at 3.07 Å, 4 Sc (2 at 3.14, 1 at 3.15 and 1 at 3.16 Å) and 6 In (2 at 3.15, 2 at 3.17 and 2 at 3.24 Å) [cuboctahedron]", "In3": "1 Mg at 3.09 Å, 4 Sc (2 at 3.10 and 2 at 3.15 Å) and 7 In (4 at 3.15, 1 at 3.21 and 2 at 3.24 Å) [cuboctahedron]"}, "lowest_mixture_of_other_formulas": [{"formula": "ScIn3", "space_group": "Pm-3m", "share_of_atoms": 0.5, "formation_energy_eV_per_atom": -0.396, "structure_is_from": "the Materials Project"}, {"formula": "ScMgIn2", "space_group": "P4/mmm", "share_of_atoms": 0.5, "formation_energy_eV_per_atom": -0.439, "structure_is_from": "Alexandria"}], "energy_above_that_mixture_meV_per_atom": -11}, "structure": {"cell": {"a": 6.289, "b": 12.583, "c": 4.477}, "sites": [["Sc", "4g", 0.2355, 0.3699, 0], ["Mg", "2b", 0, 0, 0.5], ["In", "2d", 0, 0.5, 0.5], ["In", "4g", 0.2344, 0.1188, 0], ["In", "4h", 0.0127, 0.7548, 0.5]], "relaxed_in": "r²SCAN", "before_relaxation": {"source": "a guess, made by putting other elements into another crystal's structure, and relaxing or resizing it with learned potentials", "space_group": "Pbam", "cell": {"a": 6.293, "b": 12.594, "c": 4.493}, "sites": [["Sc", "4g", 0.2293, 0.3697, 0], ["Mg", "2b", 0, 0, 0.5], ["In", "2d", 0, 0.5, 0.5], ["In", "4g", 0.2307, 0.1183, 0], ["In", "4h", 0.0188, 0.7553, 0.5]]}}, "notes_on_the_results": {"notes": ["The relaxed crystal is itself among the listed phases, one built by analogy with a form of Sc₂CdIn₅.", "No moments survive from a start with parallel spins."]}, "run_times": {"relaxation_and_ground_state": ["The learned potential PET-MAD, first guess at the structure, which DFT may not use (16 atoms): 14 s on 4 vCPUs (AMD EPYC).", "r²SCAN single point, 2 runs (16 atoms): 21 s (96 k-points, light settings) and 24 s (30 k-points, spin-polarised) on 4 vCPUs (AMD EPYC).", "r²SCAN single point, 2 runs (16 atoms): 12 s (252 k-points) and 14 s (96 k-points, spin-polarised, light settings) on 16 vCPUs (AMD EPYC).", "r²SCAN relaxation (16 atoms, 126 k-points, 4 steps): 12 s on 16 vCPUs (AMD EPYC).", "r²SCAN single point with band energies (16 atoms, 140 k-points, bands at 133 k-points): 20 s on 16 vCPUs (AMD EPYC).", "Together these used 19 vCPU-minutes."]}}